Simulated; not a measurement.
{"title": "Diffusion of Pt through ZrSi₂, by Si vacancies", "series": ["Guests in ZrSi₂, on the Si site", "Pt in silicides, on a non-metal's site"], "method": "Plane-wave PAW DFT in our DFT code, in a neutral periodic cell of the ideal crystal, of fixed size, at 0 K, with no zero-point energy or spin–orbit coupling. The learned potential PET-MAD-S 1.6 proposed starting structures, and gives none of the values. r²SCAN relaxed them with quicker settings: a 2×2×2 k-mesh, a smearing of 0.2 eV, coarser grids, larger cores for a host's late metals, and plane waves that fade out around 390 eV. r²SCAN's energies are single points at those structures, on a 5×5×5 mesh (interpolated from a coarser one) with that cutoff at 570 eV and a search for lower electronic and magnetic states, and are extrapolated from a smearing of 0.1 eV to none. PBEsol, RPBE and optB86b-vdW gave single points on the coarse mesh, with spin only where r²SCAN has moments and with those structures stretched to each one's own lattice, and take r²SCAN's correction for the mesh.", "search": "The potential found 52 forms and tried 157 paths between them. r²SCAN then made 41 relaxations, screened the saddles that could matter by single points, and made 32 climbing-image elastic bands, from bent starts. No saddle's vibrations were calculated. The search allows one vacancy, within 5.1 Å of the guest, and at most one host atom on a wrong site, so it leaves out clusters of vacancies. This is diffusion through the perfect lattice, while in a real film grain boundaries are often much faster.", "definitions": "The migration barrier is the highest saddle of the lowest path found on which the guest can travel without end, over the defect's lowest form. The pair has to travel as a whole, so the vacancy must also get round the guest, or leave it and come back. A binding energy is positive where the two attract. The activation energies are the highest saddle over the lone guest on its site, with and without the cost of making the vacancy, and hold at low temperature while few guests are paired. But where a vacancy costs less than the binding energy, most guests on these sites are paired in equilibrium, so the one with equilibrium vacancies counts from the pair, and equals the migration barrier. Clusters aren't allowed for. A guest that prefers another sort of site has to pay that difference too. A removed host atom goes to a reservoir at either of two limits. Each is where the host meets that pure element (hexagonal close-packed Zr; diamond-cubic Si) or, if that comes first, where the other element's vacancies cost nothing. Each method has its own limits, which are named as in r²SCAN. These are outer bounds, which ignore antisites, the host's other compounds and any that the guest would form. A relaxation volume is by how much the defect would swell the crystal at a fixed shape (which the bulk modulus also assumes), and directions are on the conventional cell's three axes.", "known_errors": "Against measurements, the main method's activation energies with equilibrium vacancies, taken at a pure element's chemical potential or midway between the two and not at these records' narrower limits, were 51% off on average (2.25 eV, and at worst 101% too high, for Mo in MoSi₂) for 10 cases in TiC, ZrC, NbC, NiAl, MoSi₂, TiSi₂, CoSi₂ and TiN, and 9 were too high. That misses our mark for the values. The other functionals erred alike. The cell's size and the search's limits explain a part. The rest, which wasn't tested, is probably that real samples are off stoichiometry, and diffuse by clusters of defects or along boundaries. So diffusion in a real film may be many decades faster. The barrier wasn't checked apart from the other terms. In tests, a final mesh 1.6 times as dense moved 9 barriers by 0.01 eV on average (0.4% of their size, and 0.03 eV at most), and 21 vacancies' formation energies by 0.03 eV on average (1.4% of their size, and 0.13 eV at most). Cells of twice the size moved 14 barriers by 0.09 eV on average (3.0% of their size, and 0.39 eV at most), and 12 vacancies' formation energies by 0.07 eV on average (2.3% of their size, and 0.29 eV at most). VASP in our DFT code's place moved 7 barriers by 0.01 eV on average (0.3% of their size, and 0.02 eV at most), and 4 vacancies' formation energies by 0.01 eV on average (0.3% of their size, and 0.02 eV at most). The search can miss a lower path or form. Of 53 routes that a test searched again, twice as hard and with other potentials, 4 ended with a saddle or a resting form over 0.1 eV lower, and 2 with one that much higher, by up to 23% of the barrier. Binding energies are less sure in proportion. The denser mesh moved 7 of them by 0.03 eV on average (9% of their size, and 0.06 eV at most), and the larger cells moved 10 by 0.04 eV (10%, and 0.14 eV at most).", "host": {"name": "ZrSi₂", "structure": "ZrSi₂ type (C49)", "space_group": "Cmcm (63)", "r²SCAN lattice constants, Å": [3.688, 14.868, 3.666], "r²SCAN bulk modulus, GPa": 133, "supercell": "120 sites, at least 13.93 Å from their images", "formation energy, eV per atom": {"r²SCAN": -0.66, "PBEsol": -0.76, "RPBE": -0.63, "optB86b-vdW": -0.67}, "r²SCAN mean Bader charges, e": {"Zr": 1.44, "Si": -0.72}, "r²SCAN chemical potentials, in eV from the pure elements'": {"Zr-rich (where Si vacancies cost nothing)": {"Zr": -0.4, "Si": -0.79}, "Si-rich": {"Zr": -1.99, "Si": 0.0}}}, "values": {"migration barrier, eV": {"r²SCAN": 1.67, "PBEsol": 1.82, "RPBE": 1.64, "optB86b-vdW": 1.72}, "vacancy's formation energy, eV": {"against pure Si": {"r²SCAN": 0.79, "PBEsol": 1.18, "RPBE": 0.83, "optB86b-vdW": 1.02}, "Zr-rich (where Si vacancies cost nothing)": {"r²SCAN": 0.0, "PBEsol": 0.05, "RPBE": 0.0, "optB86b-vdW": 0.02}, "Si-rich": {"r²SCAN": 0.79, "PBEsol": 1.18, "RPBE": 0.83, "optB86b-vdW": 1.02}}, "activation energy with equilibrium vacancies, eV": {"Zr-rich (where Si vacancies cost nothing)": {"r²SCAN": 1.94, "PBEsol": 2.12, "RPBE": 1.87, "optB86b-vdW": 1.98}, "Si-rich": {"r²SCAN": 2.73, "PBEsol": 3.26, "RPBE": 2.7, "optB86b-vdW": 2.98}}, "binding energy of the lowest pair, eV": {"r²SCAN": -0.27, "PBEsol": -0.25, "RPBE": -0.23, "optB86b-vdW": -0.24}, "activation energy at a fixed concentration of vacancies, eV": {"r²SCAN": 1.94, "PBEsol": 2.07, "RPBE": 1.87, "optB86b-vdW": 1.96}, "the path's highest hop that moves the guest": {"in which": "the guest moves 1.91 Å", "its top over the lowest pair, eV": {"r²SCAN": 1.56, "PBEsol": 1.69, "RPBE": 1.47, "optB86b-vdW": 1.58}}, "directions": "That barrier is for travel along [0 0 1] or any equivalent. A vacancy that goes further than 5.1 Å from the guest wasn't tried, and might open more directions at that barrier.", "migration barrier within the (0 1 0) plane or any equivalent (an upper bound), eV": {"r²SCAN": 1.72, "PBEsol": 1.87, "RPBE": 1.67, "optB86b-vdW": 1.8}, "migration barrier in all three dimensions (an upper bound), eV": {"r²SCAN": 2.17, "PBEsol": 2.33, "RPBE": 2.13, "optB86b-vdW": 2.3}, "agreement": "r²SCAN, PBEsol, RPBE and optB86b-vdW put the migration barrier from 1.64 to 1.82 eV, a spread of 11% of r²SCAN's value."}, "rates": {"about": "Each is log₁₀ of a rate in s⁻¹, as ν exp(−E/kT) with that functional's energy. ν is 6.5 THz, the frequency in a sine-shaped well of the limiting hop's r²SCAN height, length and mass. That leaves out the entropy and the number of equivalent hops, which can add two or more decades, and an error of 0.1 eV is 0.75 decades at 400 °C.", "one pair's passages over the highest saddle": {"100 °C": {"r²SCAN": -9.7, "PBEsol": -11.8, "RPBE": -9.3, "optB86b-vdW": -10.5}, "400 °C": {"r²SCAN": 0.3, "PBEsol": -0.8, "RPBE": 0.5, "optB86b-vdW": -0.1}, "800 °C": {"r²SCAN": 5.0, "PBEsol": 4.2, "RPBE": 5.1, "optB86b-vdW": 4.7}}}, "the lowest form, in r²SCAN": {"form": "The guest is on a site of Si, 0.01 Å from its centre. Empty site: Si (5.0 Å from the guest).", "guest's nearest atoms' distances, Å": {"Si": [2.53, 2.53, 2.54, 2.55], "Zr": [2.87, 2.88, 2.89, 2.9]}, "guest's Bader charge, e": -1.32, "guest's Bader volume, Å³": 21.4, "guest's moment, μB": 0.0, "relaxation volume, Å³": -2.7, "atoms around the guest (x y z from it, Å)": "Si -1.80 -0.02 1.77; Si 1.79 -0.02 -1.78; Si -1.81 -0.02 -1.78; Si 1.82 0.02 1.78; Zr 1.88 2.17 -0.02; Zr -1.90 2.17 0.00; Zr -0.01 -2.19 1.88; Zr 0.00 -2.20 -1.90; Si -0.01 2.85 -1.83; Si 1.81 -2.88 -0.01; Si 0.04 2.88 1.82; Si -1.83 -2.88 -0.02"}, "the highest saddle, in r²SCAN": {"on a hop in which": "an atom of Si moves 1.7 Å", "that atom's nearest atoms' distances, Å": {"Pt": [2.27], "Si": [2.34, 2.66, 2.75], "Zr": [2.71, 2.75, 2.83]}, "guest's nearest atoms' distances, Å": {"Si": [2.27, 2.33, 2.35], "Zr": [2.87, 2.91, 2.94]}, "guest's Bader charge, e": -2.25, "guest's Bader volume, Å³": 26.9, "guest's moment, μB": 0.0, "relaxation volume, Å³": 6.1, "atoms around the guest (x y z from it, Å)": "Si -0.92 1.30 1.62; Si 0.06 0.91 -2.14; Si 2.16 0.90 -0.06; Zr -1.80 -1.30 1.82; Zr -1.75 -1.27 -1.95; Zr 1.95 -1.27 1.78; Zr 1.95 -1.27 -1.95; Zr 0.14 3.09 -0.12"}, "path": {"about": "Energies here are r²SCAN's with the quicker settings, over form A, which is the lowest with the final ones. These hops can be repeated without end, and each round advances the guest by 3.67 Å along [0 0 1] on average.", "forms": {"A": {"energy, eV": 0.0, "form": "The guest is on a site of Si, 0.01 Å from its centre. Empty site: Si (5.0 Å from the guest)."}, "B": {"energy, eV": 0.69, "form": "The guest is on a site of Si, 0.02 Å from its centre. Empty site: Si (3.7 Å from the guest)."}, "C": {"energy, eV": 0.7, "form": "The guest is on a site of Si, 0.04 Å from its centre. Empty or shared sites: Si (3.5 Å from the guest), Si (3.7 Å from the guest). An atom of Si lies off the sites, 2.5 Å from the guest."}, "D": {"energy, eV": 0.09, "form": "The guest is on a site of Si, 0.06 Å from its centre. Empty site: Si (3.4 Å from the guest)."}, "E": {"energy, eV": 0.87, "form": "The guest is on a site of Si, 0.02 Å from its centre. Empty or shared sites: Si (2.6 Å from the guest), Si (3.5 Å from the guest). An atom of Si lies off the sites, 2.42 Å from the guest."}, "F": {"energy, eV": 0.85, "form": "The guest is on a site of Si, 0.02 Å from its centre. Empty site: Si (2.6 Å from the guest)."}, "G": {"energy, eV": 0.85, "form": "The guest is on a site of Si, 0.03 Å from its centre. Empty or shared sites: Si (2.6 Å from the guest), Si (3.4 Å from the guest). An atom of Si lies off the sites, 2.46 Å from the guest."}, "H": {"energy, eV": 0.1, "form": "The guest is on a site of Si, 0.05 Å from its centre. Empty site: Si (3.4 Å from the guest)."}, "I": {"energy, eV": 0.82, "form": "The guest lies off the sites, 1.94 Å from the nearest. Empty sites: Si (1.9 Å from the guest), Si (2.1 Å from the guest)."}, "J": {"energy, eV": 1.58, "form": "The guest lies off the sites, 1.91 Å from the nearest. Empty or shared sites: Si (1.9 Å from the guest), Si (1.9 Å from the guest), Si (2.1 Å from the guest). An atom of Si lies off the sites, 2.29 Å from the guest."}, "K": {"energy, eV": 0.96, "form": "The guest lies off the sites, 1.96 Å from the nearest. Empty sites: Si (2.0 Å from the guest), Si (2.1 Å from the guest)."}}, "hops": [{"from": "A", "to": "B", "in which": "an atom of Si moves 3.37 Å", "top, eV": 1.59}, {"from": "B", "to": "C", "in which": "an atom of Si moves 1.04 Å", "top, eV": 0.76}, {"from": "C", "to": "D", "in which": "an atom of Si moves 2.52 Å", "top, eV": 1.24}, {"from": "D", "to": "E", "in which": "an atom of Si moves 2.29 Å", "top, eV": 1.22}, {"from": "E", "to": "F", "in which": "an atom of Si moves 1.15 Å", "top, eV": 0.92}, {"from": "F", "to": "G", "in which": "an atom of Si moves 1.0 Å", "top, eV": 0.9}, {"from": "G", "to": "H", "in which": "an atom of Si moves 2.41 Å", "top, eV": 1.27}, {"from": "H", "to": "I", "in which": "the guest moves 1.91 Å", "top, eV": 1.6}, {"from": "I", "to": "J", "in which": "an atom of Si moves 1.51 Å", "top, eV": 1.59}, {"from": "J", "to": "K", "in which": "an atom of Si moves 1.7 Å", "top, eV": 1.66}, {"from": "K", "to": "J", "in which": "an atom of Si moves 1.7 Å", "top, eV": 1.66}, {"from": "J", "to": "I", "in which": "an atom of Si moves 1.51 Å", "top, eV": 1.59}, {"from": "I", "to": "H", "in which": "the guest moves 1.91 Å", "top, eV": 1.6}, {"from": "H", "to": "G", "in which": "an atom of Si moves 2.41 Å", "top, eV": 1.27}, {"from": "G", "to": "F", "in which": "an atom of Si moves 1.0 Å", "top, eV": 0.9}, {"from": "F", "to": "E", "in which": "an atom of Si moves 1.15 Å", "top, eV": 0.92}, {"from": "E", "to": "D", "in which": "an atom of Si moves 2.29 Å", "top, eV": 1.22}, {"from": "D", "to": "C", "in which": "an atom of Si moves 2.52 Å", "top, eV": 1.24}, {"from": "C", "to": "B", "in which": "an atom of Si moves 1.04 Å", "top, eV": 0.76}, {"from": "B", "to": "A", "in which": "an atom of Si moves 3.37 Å", "top, eV": 1.59}]}, "run_times": ["r²SCAN relaxation of the perfect supercell, in our DFT code (120 atoms): 83 s on 16 vCPUs (AMD EPYC).", "r²SCAN single points at the full cutoff, on the fine mesh with a search for lower electronic states, and on the coarse mesh, in our DFT code, 11 runs (119 to 120 atoms): 34 to 41 s each on one H100.", "single points in PBEsol, RPBE, optB86b-vdW, in our DFT code, 4 runs (119 to 120 atoms): 10 to 50 s each on one H100.", "relaxations of a reference crystal or molecule in each functional, in our DFT code, 8 runs (1 to 8 atoms): 11 to 342 s each on 8 vCPUs (AMD EPYC, Intel Xeon, Intel Xeon Platinum 8259CL).", "a search for forms and paths with the learned potential PET-MAD-S 1.6, which only proposes structures (119 atoms): 2,204 s on 8 vCPUs (AMD EPYC).", "a stretch of the search for the lowest path, which is many r²SCAN relaxations and elastic bands, in our DFT code (119 atoms): 556 s on one H100.", "a search for single sites' forms with the learned potential PET-MAD-S 1.6, which only proposes structures, 2 runs (119 to 120 atoms): 207 to 481 s each on 4 vCPUs (AMD EPYC, Intel Xeon).", "r²SCAN relaxations of one site, in our DFT code, 2 runs (119 to 120 atoms): 205 to 427 s each on 8 vCPUs (AMD EPYC, Intel Xeon 6975P-C)."]}